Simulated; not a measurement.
{"formula": "MgMo2O5", "space_group": "Cmcm", "property": "thermal expansion", "method": {"name": "the quasi-harmonic approximation to first order (Grüneisen's relation), by finite displacements in r²SCAN+U", "program": "The DFT code for the forces and stresses, with our own scripts for the phonons and their sums", "known_error": "In our test of r²SCAN on 31 insulators without moments, mostly simple and all bonded in three dimensions, which left out unsettled results, the mean coefficient near 300 K was typically 9% from the measured one, and nine in ten were within 20%."}, "notes": ["Wavevectors q are in the reciprocal axes of the conventional cell.", "The remaining notes are on the crystal's structure and ground state.", "The gap in r²SCAN+U may be too narrow, but a U on Mo or W can also open a gap in a crystal that is really a metal.", "r²SCAN+U can choose the wrong magnetic order, or give one to a crystal that really has none."], "caution": "The crystal's structure or ground state is in some doubt; see the notes after the results.", "values": {"mean_linear_expansion_at_300_K_1e-6_per_K": null}, "structure": {"cell": {"a": 3.812, "b": 10.216, "c": 10.335}, "sites": [["Mg", "4c", 0, 0.1883, 0.25], ["Mo", "8f", 0, 0.1332, 0.5689], ["O", "4c", 0, 0.7693, 0.25], ["O", "8f", 0, 0.0448, 0.1152], ["O", "8f", 0, 0.3113, 0.0607]], "relaxed_in": "r²SCAN+U (U = 2.7 eV on Mo)", "starting_structure": "a calculated one from the Alexandria database"}, "ground_state": {"method": "r²SCAN+U", "program": "dft", "energy_above_hull_meV_per_atom": 95, "magnetic_order": "antiferromagnetic"}, "notes_on_the_results": {"notes": ["The expansion isn't settled, since its modes vary so much over the zone that these wavevectors don't stand for them, to judge by the learned potential PET-OMat, on a structure that the potential relaxed and DFT didn't. Also, its wavevectors have to be checked by a finer set, which would probably take longer than a run is given here. The numbers that follow may be far off, and aren't counted as results. The phonons are frozen waves at 2 special wavevectors, in supercells of up to 64 atoms, with the crystal pulled and pushed by up to 0.8%. The wavevectors were chosen from the lattice alone, since none of the learned potentials could guide the choice.", "At 300 K the mean linear coefficient is 4.6 × 10⁻⁶/K: −0.2 along a, 6.0 along b and 8.1 along c. The mean coefficient is 0.9 at 100 K, 3.2 at 200 K, 5.3 at 400 K, 5.8 at 500 K, 6.2 at 700 K, 6.4 at 1000 K and 6.5 at 1300 K, and averages 5.9 from 300 to 1000 K. The modes and the stiffness are kept as at 0 K, so above 300 K a real crystal's coefficient usually rises further than these do.", "At 300 K the coefficient is the mean Grüneisen parameter, 0.89, times the heat capacity, 2.48 J/(K cm³), over three times the bulk modulus, 160.1 GPa by Reuss's bound, all at the volume that zero-point motion gives at 0 K. The first two multiply to the thermal pressure coefficient, by which the pressure rises at fixed volume: 2.21 MPa/K. The full quasi-harmonic approximation, which lets the crystal soften as it swells and here, as a simplification, takes each frequency as a straight line in the strain, gives 4.7 × 10⁻⁶/K, and in insulators tends to overshoot.", "The lowest third of the modes, at 174 cm⁻¹ on average and with 47% of their kinetic energy on Mo, have a Grüneisen parameter of 0.27, and add 0.6 × 10⁻⁶/K to the mean coefficient. For the middle third (338 cm⁻¹, 54% on O) those are 1.29 and 2.4, and for the highest (606 cm⁻¹, 91% on O) 1.39 and 1.7. Each parameter may be off by 0.4 or more. Modes with a negative Grüneisen parameter cancel 12% of what the rest adds.", "If the cell were held, the thermal pressure would grow by 1.59 along a, 2.35 along b and 2.38 along c, in MPa/K. The compliances that turn that into strain, at the volume of 0 K, are S₁₁ = 4.39, S₂₂ = 5.46, S₃₃ = 5.51, S₁₂ = −2.09, S₁₃ = −0.98 and S₂₃ = −1.49 per TPa.", "Zero-point motion changes the static crystal's volume by +0.64%, and warming to 300 K by a further +0.19%, which makes 12.68 Å³ per atom. That takes the bulk modulus from the static crystal's 163.8 GPa to 159.0. The heat capacity at 300 K is 18.9 J/(K·mol of atoms) at constant volume, and 18.9 at constant pressure.", "The calculated modes' frequencies follow, in cm⁻¹ at the volume of 0 K, with each one's Grüneisen parameter under an even pressure in brackets. At q = (1/4, 3/4, 0), which stands for 50.0% of the zone: 99 (1.36), 111 (−0.36), 121 (0.28), 127 (0.85), 140 (−0.63), 160 (0.16), 168 (−0.68), 172 (−2.96), 177 (−0.09), 187 (0.03), 204 (0.80), 211 (0.70), 213 (1.65), 236 (0.59), 238 (1.10), 252 (1.00), 254 (1.01), 257 (1.21), 275 (1.03), 291 (0.61), 305 (1.41), 313 (1.74), 322 (1.14), 334 (1.68), 336 (1.39), 339 (1.67), 344 (1.65), 375 (1.50), 386 (1.35), 407 (1.22), 416 (1.64), 416 (1.22), 444 (1.29), 452 (1.01), 473 (1.87), 479 (1.85), 503 (1.23), 507 (1.71), 514 (1.49), 520 (1.61), 624 (1.60), 643 (1.51), 690 (1.24), 724 (1.23), 752 (1.17), 767 (1.16), 774 (0.99), 809 (1.01). At q = (1/4, 1/4, 0), which stands for 50.0% of the zone: 74 (−1.07), 79 (−0.35), 103 (0.77), 104 (1.14), 132 (−0.05), 154 (0.38), 171 (−2.89), 173 (−0.39), 188 (0.91), 190 (1.05), 208 (0.46), 217 (0.37), 221 (1.26), 233 (1.57), 236 (1.01), 258 (0.66), 268 (1.23), 272 (0.33), 275 (0.43), 305 (1.48), 306 (1.24), 309 (1.08), 315 (1.58), 329 (1.50), 341 (1.60), 342 (1.69), 358 (1.36), 363 (1.57), 394 (1.37), 414 (1.50), 416 (1.28), 419 (1.21), 431 (1.02), 436 (1.15), 472 (1.90), 486 (1.73), 494 (1.35), 510 (1.65), 521 (1.63), 528 (1.43), 655 (1.42), 683 (1.38), 684 (1.25), 729 (1.19), 748 (1.13), 758 (1.12), 768 (1.11), 802 (1.09).", "In DFT the crystal has no imaginary mode at the wavevectors that were calculated for these numbers, at the volume that it has at rest. It is stable throughout the zone in the learned potential PET-OMat, on a structure that the potential relaxed and DFT didn't. Left out are defects, melting and other changes of phase, and any anharmonicity beyond the modes' shift with strain. The spins are held in their order of 0 K at every temperature, so the change of volume as that order is lost, as in Invar, is left out too, as is their heat capacity. Heat's excitation of an ion's low-lying d or f levels isn't calculated, so where such levels are unequally filled the axes can be far off.", "A separate calculation of its harmonic spectrum, by frozen waves, found no imaginary mode at its own wavevectors.", "The remaining notes are on the crystal's structure and ground state.", "A U works against bonds between atoms of Mo or W, and favours moments in their place. In this crystal, atoms of Mo or W have moments, and their polyhedra share edges or faces. Not all such neighbours really bond. But if these do, their moments, their couplings and the gap may be false, and a form with shorter bonds may be more stable. An oxide may also seem much more stable than it is: of 36 with such moments, the U lowered the energy above the hull in 28, and by over 100 meV per atom in 11."]}, "run_times": {"this_property": ["The learned potential PET-OMat, relaxation, and quasi-harmonic phonons in supercells (16-atom unit cell): 3.9 min on 4 vCPUs (AMD EPYC).", "r²SCAN+U single point, 200 runs (spin-polarised): from 13 s (32 atoms, 60 k-points) to 7.2 min (64 atoms, 36 k-points) on 16 vCPUs, summing to 6.7 h.", "Together these used 108 vCPU-hours."]}}